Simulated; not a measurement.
{"formula": "AgRhGeS4", "space_group": "Imma", "property": "relaxed structure and formation energy", "method": {"name": "r²SCAN", "program": "dft", "known_error": "On compounds other than oxides and halides in our tests, it missed measured formation enthalpies by 0.06 eV per atom and volumes by 1.6% on average. Its competing phases and elements may have used any of our builds. Put on one zero, their energies agreed within 0.13 meV per atom in nine of ten, but about one magnetic run in fifty ended in another state."}, "notes": ["A learned potential took the relaxation's first steps, and DFT finished it. No distortion of lower symmetry was looked for, except any that an order of spins or orbitals brings, so the crystal may be unstable against one.", "The hull is built from a list of measured and predicted phases of these elements, in the same method. Most of those were relaxed by a learned potential and then loosely by DFT, which in a few left the potential's cell as it was.", "In our tests the cohesive energies of 22 transition metals missed by 0.4 eV per atom on average, and a compound carries its elements' errors in proportion.", "A label such as S1 counts that element's sites, in the structure's order.", "The formation energy is relative to fcc Ag, fcc Rh, diamond Ge and orthorhombic S₈.", "Our list of phases has no other structure of this formula, so none was compared.", "r²SCAN puts Cu's and Ag's filled d levels too high, so such a compound's gap is typically 0.6 to 1.1 eV too narrow, and can close."], "structure": {"cell": {"a": 7.206, "b": 7.272, "c": 10.053}, "sites": [["Ag", "4e", 0, 0.25, 0.6177], ["Rh", "4a", 0, 0, 0], ["Ge", "4c", 0.25, 0.25, 0.25], ["S", "8h", 0, 0.0218, 0.2357], ["S", "8i", 0.2136, 0.25, 0.0132]], "relaxed_in": "r²SCAN", "before_relaxation": {"source": "a guess, made by putting other elements into another crystal's structure, and relaxing or resizing it with learned potentials", "space_group": "Imma", "cell": {"a": 7.201, "b": 7.32, "c": 10.051}, "sites": [["Ag", "4e", 0, 0.25, 0.6161], ["Rh", "4a", 0, 0, 0], ["Ge", "4c", 0.25, 0.25, 0.25], ["S", "8h", 0, 0.0217, 0.2363], ["S", "8i", 0.2136, 0.25, 0.0131]]}}, "values": {"formation_energy_eV_per_atom": -0.475, "energy_above_hull_meV_per_atom": 0, "cohesive_energy_eV_per_atom": 3.91, "band_gap_eV": 0.99, "gap_is_direct": false, "least_direct_gap_eV": 1.05, "density_g_per_cm3": 5.19, "volume_Å3_per_atom": 18.81, "magnetic_order": "none", "dimensions_of_bonding": 3, "is_polar": false, "nearest_neighbours_Å": {"Rh–S": 2.37, "Ge–S": 2.39, "Ag–S": 2.45}, "neighbours": {"Ag": "4 S (2 at 2.45 and 2 at 2.47 Å) [AgS₄ tetrahedron, angles 107 to 115°]", "Rh": "6 S (2 at 2.37 and 4 at 2.39 Å) [RhS₆ octahedron, angles 80 to 100°]", "Ge": "6 S (2 at 2.39 and 4 at 2.45 Å) [GeS₆ octahedron, angles 82 to 98°]", "S1": "1 Rh at 2.37 Å, 2 Ge at 2.45 Å and 1 Ag at 2.47 Å", "S2": "2 Rh at 2.39 Å, 1 Ge at 2.39 Å and 1 Ag at 2.45 Å"}, "shortest_distances_of_other_pairs_Å": {"Rh–Ge": 3.59, "Ge–Ge": 3.6, "Rh–Rh": 3.64}, "lowest_mixture_of_other_formulas": [{"formula": "AgRhS2", "space_group": "P2_1/m", "share_of_atoms": 0.571, "formation_energy_eV_per_atom": -0.466, "structure_is_from": "OQMD"}, {"formula": "GeS2", "space_group": "P2_1/c", "share_of_atoms": 0.429, "formation_energy_eV_per_atom": -0.402, "structure_is_from": "the Materials Project"}], "energy_above_that_mixture_meV_per_atom": -37}, "notes_on_the_results": {"notes": ["Through its 4 S, Ag shares corners with 6 Rh and 6 Ge. Through its 6 S, Rh shares edges with 2 Rh and 4 Ge, and corners with 6 Ag. Through its 6 S, Ge shares edges with 4 Rh and 2 Ge, and corners with 6 Ag.", "The relaxed crystal is itself among the listed phases, one built by analogy with a form of CuRhGeS₄.", "No moments survive from a start with parallel spins.", "The band gap is indirect, from a point near k = (0, 0, 0.25) to Γ. At their nearest, the two edges' k-points lie 0.16 Å⁻¹ apart. The least direct gap lies at Γ. Here k is in the reciprocal axes of the conventional cell."]}, "run_times": {"relaxation_and_ground_state": ["The learned potential PET-MAD, first guess at the structure, which DFT may not use (14 atoms): 15 s on 4 vCPUs (AMD EPYC).", "r²SCAN single point, 2 runs (14 atoms): 15 s (144 k-points) and 17 s (45 k-points, spin-polarised) on 4 vCPUs (AMD EPYC).", "r²SCAN relaxation (14 atoms, 45 k-points, 5 steps): 15 s on 4 vCPUs (AMD EPYC).", "r²SCAN single point with band energies (14 atoms, 48 k-points, bands at 55 k-points): 8 s on 16 vCPUs (AMD EPYC).", "r²SCAN single point with band energies (14 atoms, 48 k-points, bands at 11 k-points): 9 s on 4 vCPUs (AMD EPYC).", "Together these used 6.9 vCPU-minutes."]}}